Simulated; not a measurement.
{"formula": "HgGa2S4", "space_group": "I-4", "property": "relaxed structure and ground state", "method": {"name": "PBE0", "program": "dft", "in_general": "The crystal is relaxed with density functional theory in a plane-wave PAW code, using PBE0, a hybrid functional with a quarter of exact exchange, with spin. DFT starts from a learned potential's guess (PET-MAD or PET-OMat) where that lies near the starting structure, and from the starting structure too where the guess goes far. A few collinear magnetic orders are tried wherever a moment survives, and the relaxation keeps the starting symmetry unless such an order lowers it. All this is at 0 K, for perfectly ordered crystals, without zero-point energy, spin–orbit coupling, a Hubbard U or long-range dispersion forces. Here r²SCAN relaxes each crystal first and searches its magnetic orders. PBE0 then relaxes it again on a coarser k-mesh, and its energy is corrected to the usual mesh by the change that r²SCAN shows between the two. In HSE06, where we tested it, that leaves an error of about 2 meV per atom in an insulator, and up to 20 in a metal. Where both functionals give a crystal no moments and a gap of over 0.15 eV, and r²SCAN shows that the coarser mesh displaces its structure, that is corrected in the same way."}, "structure": {"cell": {"a": 5.592, "c": 10.311}, "sites": [["Hg", "2a", 0, 0, 0], ["Ga", "2b", 0, 0, 0.5], ["Ga", "2c", 0, 0.5, 0.25], ["S", "8g", 0.2329, 0.2262, 0.6353]], "relaxed_in": "PBE0", "starting_structure": "a measured one from the Crystallography Open Database", "before_relaxation": {"space_group": "I-4", "cell": {"a": 5.511, "c": 10.239}, "sites": [["Hg", "2a", 0, 0, 0], ["Ga", "2b", 0, 0, 0.5], ["Ga", "2c", 0, 0.5, 0.25], ["S", "8g", 0.2282, 0.2325, 0.6374]]}}, "values": {"volume_Å3_per_atom": 23.03, "density_g_per_cm3": 4.82, "formation_energy_eV_per_atom": -0.679, "band_gap_eV": 3.33, "least_direct_gap_eV": 3.33, "magnetic_order": "none"}, "measured": ["Measured at an unlisted temperature: a = 5.511 Å and c = 10.239 Å (Schwer and Krämer, Zeitschrift für Kristallographie 190, 103, 1990; COD 8104319). The relaxed volume is 3.7% larger. In the measured cell, the relaxed fractional coordinates put every atom within 0.05 Å of its measured place."], "notes_on_the_results": {"notes": ["Relaxed HgGa₂S₄: space group I-4, 7 atoms in the primitive cell, 23.03 Å³ per atom, 4.82 g/cm³", "Neighbours: Hg has 4 S at 2.55 Å [HgS₄ tetrahedron, angles 107 to 114°]. Ga1 has 4 S at 2.29 Å [GaS₄ tetrahedron, angles 105 to 112°]. Ga2 has 4 S at 2.29 Å [GaS₄ tetrahedron, angles 106 to 118°]. S has 2 Ga at 2.29 Å (112° apart) and 1 Hg at 2.55 Å. The shortest Hg–Ga distance is 3.80 Å and Ga–Ga 3.80 Å.", "Formation energy: −0.679 eV per atom, from bcc Hg (space group Im-3m; PBE0 puts this form 18 meV per atom lower than α-Hg), α-Ga (space group Cmce) and orthorhombic S₈ (space group Fddd).", "Magnetism: no moments.", "r²SCAN had relaxed the crystal to 22.89 Å³ per atom.", "Band gap (PBE0): 3.33 eV, direct, at Γ. On this structure r²SCAN's gap is 2.06 eV, and direct."]}, "run_times": {"this_calculation": ["r²SCAN single point, 4 runs (7 atoms): from 7 s (4×4×4 k-mesh, spin-polarised) to 11 s (245 k-points) on 4 vCPUs (AMD EPYC), summing to 37 s.", "r²SCAN relaxation (7 atoms, 4×4×4 k-mesh, 4 steps): 11 s on 4 vCPUs (AMD EPYC).", "PBE0 relaxation (7 atoms, 32 k-points, 5 steps): 21 s on 16 vCPUs (AMD EPYC).", "r²SCAN single point with band energies, 2 runs (7 atoms, 4×4×4 k-mesh): 11 s (bands at 18 k-points) and 14 s (bands at 80 k-points) on 4 vCPUs (AMD EPYC).", "PBE0 single point with band energies (7 atoms, 4×4×4 k-mesh, bands at 1 k-point): 25 s on 16 vCPUs (AMD EPYC).", "Together these used 17 vCPU-minutes."]}}